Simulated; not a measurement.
{"formula": "Li3NbO4", "space_group": "Pmn2_1", "property": "infrared spectrum", "method": {"name": "r²SCAN, from the harmonic vibrations at Γ and the Born charges", "program": "dft", "known_error": "In our tests of r²SCAN on 200 measured infrared and Raman lines of 41 crystals, half of the frequencies were within 1.6% and nine in ten within 7%, soft ones worst, but no intensity was compared with a measurement."}, "notes": ["By symmetry, the optical modes are 10A2, seen in Raman spectra alone; and 13A1 + 9B1 + 13B2, seen in both Raman and infrared spectra.", "Only a few kinds of bond are examined in naming a mode's motion, so it may also stretch others.", "The lines are at their harmonic, transverse frequencies. Stability away from Γ wasn't calculated. Intensities are areas, averaged over directions and for a mole of the formula as it's written. A relative one has the largest as 100, and is null where symmetry forbids the line. Brackets give the direction of the field that is absorbed. Only the main shares of the kinetic energy are given.", "The remaining notes are on the crystal's structure and ground state.", "In a wide-gap oxide of Ti, V, Nb, Ta, Mo or W, the gap in r²SCAN is typically 0 to 15% below the measured edge of absorption, by our tests."], "caution": "Some of these results are doubtful; see the notes after them.", "structure": {"cell": {"a": 6.506, "b": 5.604, "c": 4.895}, "sites": [["Li", "2a", 0, 0.1857, 0], ["Li", "4b", 0.2459, 0.3394, 0.4987], ["Nb", "2a", 0, 0.8365, 0.5058], ["O", "2a", 0, 0.1538, 0.3986], ["O", "2a", 0, 0.8344, 0.8854], ["O", "4b", 0.2355, 0.6757, 0.3977]], "relaxed_in": "r²SCAN", "starting_structure": "a calculated one from the Open Quantum Materials Database"}, "values": {"infrared_active_lines": 35, "strongest_line_cm-1": 711, "its_intensity_km_per_mol": 899, "total_intensity_km_per_mol": 4819, "highest_polar_longitudinal_frequency_cm-1": 867, "lines": [{"frequency_cm-1": 116, "symmetry": "A2", "relative_intensity": null, "raman_active": true, "kinetic_energy": "Nb 66%, O 29%", "motion": "shifts NbO₄ groups"}, {"frequency_cm-1": 129, "symmetry": "A1 (∥ c)", "relative_intensity": 0, "raman_active": true, "kinetic_energy": "Nb 71%, O 25%", "motion": "shifts NbO₄ groups"}, {"frequency_cm-1": 142, "symmetry": "B2 (∥ b)", "relative_intensity": 0, "raman_active": true, "kinetic_energy": "Nb 74%, O 23%", "motion": "shifts NbO₄ groups"}, {"frequency_cm-1": 205, "symmetry": "A2", "relative_intensity": null, "raman_active": true, "kinetic_energy": "O 76%, Li 21%", "motion": "turns NbO₄ groups"}, {"frequency_cm-1": 241, "symmetry": "A1 (∥ c)", "relative_intensity": 0, "raman_active": true, "kinetic_energy": "O 78%, Li 22%", "motion": "turns NbO₄ groups"}, {"frequency_cm-1": 248, "symmetry": "B1 (∥ a)", "relative_intensity": 0, "raman_active": true, "kinetic_energy": "O 75%, Li 19%"}, {"frequency_cm-1": 249, "symmetry": "A2", "relative_intensity": null, "raman_active": true, "kinetic_energy": "O 86%", "motion": "turns NbO₄ groups"}, {"frequency_cm-1": 252, "symmetry": "B2 (∥ b)", "relative_intensity": 0, "raman_active": true, "kinetic_energy": "O 81%, Li 17%", "motion": "turns NbO₄ groups"}, {"frequency_cm-1": 282, "symmetry": "B1 (∥ a)", "relative_intensity": 0, "raman_active": true, "kinetic_energy": "O 68%, Li 17%, Nb 15%"}, {"frequency_cm-1": 294, "symmetry": "A2", "relative_intensity": null, "raman_active": true, "kinetic_energy": "O 68%, Li 32%", "motion": "bends NbO₄ groups"}, {"frequency_cm-1": 313, "symmetry": "B2 (∥ b)", "relative_intensity": 0, "raman_active": true, "kinetic_energy": "O 45%, Li 38%, Nb 17%", "motion": "bends NbO₄ groups"}, {"frequency_cm-1": 315, "symmetry": "A1 (∥ c)", "relative_intensity": 1, "raman_active": true, "kinetic_energy": "O 50%, Nb 31%, Li 19%", "motion": "bends NbO₄ groups"}, {"frequency_cm-1": 321, "symmetry": "B1 (∥ a)", "relative_intensity": 0, "raman_active": true, "kinetic_energy": "O 97%", "motion": "turns NbO₄ groups"}, {"frequency_cm-1": 325, "symmetry": "A1 (∥ c)", "relative_intensity": 6, "raman_active": true, "kinetic_energy": "O 52%, Li 47%"}, {"frequency_cm-1": 336, "symmetry": "B2 (∥ b)", "relative_intensity": 0, "raman_active": true, "kinetic_energy": "O 78%, Li 17%", "motion": "bends NbO₄ groups"}, {"frequency_cm-1": 360, "symmetry": "A1 (∥ c)", "relative_intensity": 7, "raman_active": true, "kinetic_energy": "O 82%, Li 16%", "motion": "bends NbO₄ groups"}, {"frequency_cm-1": 363, "symmetry": "B2 (∥ b)", "relative_intensity": 11, "raman_active": true, "kinetic_energy": "Li 70%, O 29%"}, {"frequency_cm-1": 367, "symmetry": "B1 (∥ a)", "relative_intensity": 0, "raman_active": true, "kinetic_energy": "O 85%", "motion": "bends NbO₄ groups"}, {"frequency_cm-1": 375, "symmetry": "A2", "relative_intensity": null, "raman_active": true, "kinetic_energy": "O 57%, Li 40%"}, {"frequency_cm-1": 381, "symmetry": "B2 (∥ b)", "relative_intensity": 1, "raman_active": true, "kinetic_energy": "O 77%, Li 18%", "motion": "bends NbO₄ groups"}, {"frequency_cm-1": 394, "symmetry": "A1 (∥ c)", "relative_intensity": 8, "raman_active": true, "kinetic_energy": "Li 63%, O 36%"}, {"frequency_cm-1": 404, "symmetry": "A1 (∥ c)", "relative_intensity": 76, "raman_active": true, "kinetic_energy": "Li 70%, O 30%"}, {"frequency_cm-1": 406, "symmetry": "A2", "relative_intensity": null, "raman_active": true, "kinetic_energy": "Li 59%, O 40%"}, {"frequency_cm-1": 410, "symmetry": "B1 (∥ a)", "relative_intensity": 17, "raman_active": true, "kinetic_energy": "Li 83%, O 17%"}, {"frequency_cm-1": 413, "symmetry": "A2", "relative_intensity": null, "raman_active": true, "kinetic_energy": "Li 64%, O 36%"}, {"frequency_cm-1": 421, "symmetry": "A1 (∥ c)", "relative_intensity": 0, "raman_active": true, "kinetic_energy": "Li 94%"}, {"frequency_cm-1": 424, "symmetry": "B2 (∥ b)", "relative_intensity": 1, "raman_active": true, "kinetic_energy": "Li 73%, O 27%"}, {"frequency_cm-1": 424, "symmetry": "B1 (∥ a)", "relative_intensity": 21, "raman_active": true, "kinetic_energy": "Li 84%, O 16%"}, {"frequency_cm-1": 437, "symmetry": "A1 (∥ c)", "relative_intensity": 0, "raman_active": true, "kinetic_energy": "Li 66%, O 33%"}, {"frequency_cm-1": 453, "symmetry": "B2 (∥ b)", "relative_intensity": 0, "raman_active": true, "kinetic_energy": "Li 92%"}, {"frequency_cm-1": 457, "symmetry": "A2", "relative_intensity": null, "raman_active": true, "kinetic_energy": "Li 85%, O 15%"}, {"frequency_cm-1": 461, "symmetry": "B1 (∥ a)", "relative_intensity": 0, "raman_active": true, "kinetic_energy": "Li 79%, O 20%"}, {"frequency_cm-1": 471, "symmetry": "B2 (∥ b)", "relative_intensity": 79, "raman_active": true, "kinetic_energy": "Li 72%, O 27%"}, {"frequency_cm-1": 474, "symmetry": "B1 (∥ a)", "relative_intensity": 38, "raman_active": true, "kinetic_energy": "Li 91%"}, {"frequency_cm-1": 479, "symmetry": "A1 (∥ c)", "relative_intensity": 2, "raman_active": true, "kinetic_energy": "Li 85%"}, {"frequency_cm-1": 486, "symmetry": "A2", "relative_intensity": null, "raman_active": true, "kinetic_energy": "Li 83%, O 16%"}, {"frequency_cm-1": 496, "symmetry": "B2 (∥ b)", "relative_intensity": 2, "raman_active": true, "kinetic_energy": "Li 80%"}, {"frequency_cm-1": 696, "symmetry": "A1 (∥ c)", "relative_intensity": 91, "raman_active": true, "kinetic_energy": "O 82%", "motion": "stretches Nb–O antisymmetrically"}, {"frequency_cm-1": 710, "symmetry": "B2 (∥ b)", "relative_intensity": 0, "raman_active": true, "kinetic_energy": "O 83%, Nb 16%", "motion": "stretches Nb–O antisymmetrically"}, {"frequency_cm-1": 711, "symmetry": "B1 (∥ a)", "relative_intensity": 100, "raman_active": true, "kinetic_energy": "O 78%, Nb 21%", "motion": "stretches Nb–O antisymmetrically"}, {"frequency_cm-1": 718, "symmetry": "A1 (∥ c)", "relative_intensity": 0, "raman_active": true, "kinetic_energy": "O 77%, Nb 22%", "motion": "stretches Nb–O antisymmetrically"}, {"frequency_cm-1": 761, "symmetry": "B2 (∥ b)", "relative_intensity": 67, "raman_active": true, "kinetic_energy": "O 80%, Nb 18%", "motion": "stretches Nb–O antisymmetrically"}, {"frequency_cm-1": 762, "symmetry": "A2", "relative_intensity": null, "raman_active": true, "kinetic_energy": "O 76%, Nb 22%", "motion": "stretches Nb–O antisymmetrically"}, {"frequency_cm-1": 817, "symmetry": "A1 (∥ c)", "relative_intensity": 0, "raman_active": true, "kinetic_energy": "O 99%", "motion": "stretches Nb–O symmetrically"}, {"frequency_cm-1": 826, "symmetry": "B2 (∥ b)", "relative_intensity": 1, "raman_active": true, "kinetic_energy": "O 97%", "motion": "stretches Nb–O symmetrically"}]}, "ground_state": {"method": "r²SCAN", "program": "dft", "energy_above_hull_meV_per_atom": 21, "magnetic_order": "none"}, "notes_on_the_results": {"notes": ["The second strongest line, at 696 cm⁻¹, is 91% as strong as the strongest, so a small error could make them change places.", "The Born charges, as means over directions and each element's atoms, are 1.08 for Li, 3.89 for Nb and −1.78 for O. A line's dipole needn't follow from the mean Born charges, since their principal values run from −3.23 to −1.00 for O.", "The remaining notes are on the crystal's structure and ground state.", "The crystal lies 21 meV per atom above another structure of this formula, a measured one (COD 2009724) in space group I-43m."]}, "run_times": {"this_property": ["r²SCAN DFPT Γ-point phonons, permittivity and Born charges with their ground state (16 atoms, 48 k-points, further k-points of its own for the field's response): 24 s on 16 vCPUs (AMD EPYC)."]}}